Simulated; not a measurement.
{"formula": "CaNiAl3", "space_group": "P2_1/m", "property": "optical response and colour of a metal", "method": {"name": "r²SCAN", "program": "dft", "known_error": "In our tests on 21 metals, its reflectance near 633 nm missed the measured one by 4 percentage points in the median, but by 19 to 28 in copper, TiN and AuAl₂, and in an earlier test by 38 in VN."}, "notes": ["The spectrum is that of independent particles, without local fields or spin–orbit coupling. The free electrons' damping isn't calculated, but taken as 0.1 eV. The transitions between bands are smeared by 0.1 eV, and their lifetimes, which would smooth peaks and dips, are left out.", "A reflectance is a flat surface's at normal incidence, and the colour is that of its mirror reflection in daylight. They and ε are means over polarisations. The film is free-standing and has that mean ε, and the sunlight is AM1.5G. The sphere is far smaller than the wavelength, and a value for a range is a mean over photon energy. The dip is the lowest clear local minimum from 390 to 750 nm, and its place is only rough.", "The lowest plasmon is taken as the first energy at which ε₁ rises through zero with an ε₂ under 2, or under 5 if that zero is sharp. The strongest peak of energy loss can lie far higher. Over 8 eV ε₁ often grazes zero, so the plasmon can be many eV wide, and another zero could have counted. Its energy hasn't been tested against measurement."], "values": {"unscreened_plasma_energy_of_free_electrons_eV": 4.54, "least_unscreened_plasma_energy_over_polarisations_eV": 3.36, "polarisation_of_plasmon_and_onset": "in the direction in which the crystal conducts best", "lowest_plasmon_eV": 14.4, "interband_onset_eV": null, "reflectance_percent": {"450 nm": 52, "550 nm": 56, "633 nm": 56, "650 nm": 56}, "permittivity_at_633_nm": {"ε1": -4.1, "ε2": 18}, "dip_in_reflectance": {"wavelength_nm": 470, "reflectance_percent": 51}, "interband_ε2": {"0.5 eV": 65, "0.75 eV": 49, "1 eV": 35, "1.25 eV": 24, "1.5 eV": 23, "2 eV": 17, "3 eV": 14, "5 eV": 6.0}, "plasmonic_quality_−ε1/ε2_at_633_nm": 0.23, "colour_CIELAB": {"L*": 79, "a*": -1, "b*": 3, "C*": 3}, "sunlight_absorbed_by_an_opaque_piece_percent": 37, "daylight_through_a_10_nm_film_percent": 26, "width_of_hyperbolic_range_eV": 0.0, "absorption_of_a_small_sphere_in_water_um2_per_um3": {"400 to 700 nm": 17, "700 to 1350 nm": 5.4}, "mean_interband_ε2_from_800_to_2500_nm": 37}, "structure": {"cell": {"a": 6.721, "b": 4.026, "c": 6.918, "beta": 106.73}, "sites": [["Ca", "2e", 0.1916, 0.25, 0.1734], ["Ni", "2e", 0.4603, 0.25, 0.7361], ["Al", "2e", 0.0955, 0.25, 0.6406], ["Al", "2e", 0.6416, 0.25, 0.0967], ["Al", "2e", 0.6456, 0.25, 0.4786]], "relaxed_in": "r²SCAN", "starting_structure": "a calculated one from the Alexandria database"}, "ground_state": {"method": "r²SCAN", "program": "dft", "energy_above_hull_meV_per_atom": 38, "magnetic_order": "none"}, "notes_on_the_results": {"notes": ["The free electrons' plasma energy is 4.54 eV (5.9 along b, 4.0 at 38° from a and 3.4 at 22° from c). The plasmon is given for light polarised in the direction in which the crystal conducts best. That polarisation's ε₁ first rises through zero at 1.98 eV, but with an ε₂ of 12 that is too damped to count as a plasmon. The lowest zero that is sharp, or has little loss, is the plasmon at 14.40 eV.", "For light polarised in the direction in which the crystal conducts best, the ε₂ of the transitions between bands is already over 1 at 0.3 eV, the lowest energy that is looked at, so no onset is given. A clear window, in which it stays under 1 just above the plasmon, is looked for only where the plasmon lies under 5 eV.", "At 633 nm, by axis, ε is −8.6 + 20i at 39° from c, −3.3 + 23i at 22° from a and −0.38 + 11i along b. Depending on the polarisation, the reflectance runs from 45 to 62%, a contrast of 18 points by the unrounded values.", "The absorption of a small sphere of it in water has no strong, clear peak between 0.5 and 5 eV, but rises to 90 μm² per μm³ by 5 eV. The sphere's plasmon needs ε₁ near −3.5 and a small ε₂.", "From 1.98 eV to 2.24 eV, ε₁ is negative for one polarisation and positive for another, and that is the widest of several such stretches. But to count as hyperbolic it has to be larger in size than ε₂ in both, and no such range is 0.05 eV wide. Within that stretch it comes nearest at 2.12 eV, where ε is −7.6 + 20i at 46° from a and 1.4 + 14i along b.", "The remaining notes are on the crystal's structure and ground state.", "Another structure of this formula, one from Alexandria in space group Pnma, lies 22 meV per atom below the crystal."]}, "run_times": {"this_property": ["r²SCAN single point with independent-particle optics (10 atoms, 336 k-points, 168-point k-mesh for the optics, 113 bands, k·p interpolation between the k-points): 32 s on 16 vCPUs (Intel Xeon)."]}}